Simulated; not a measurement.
{"series": "Scattering at Rh2Si(010), with one point defect in a cell", "what_changes": "the defect", "about": "These values are gathered from the members' own records, and the series may have further members that aren't given here. A pair of members is compared in the methods that have both. The methods disagree on it if two put it in opposite orders, each by more than any stated margin, and it's otherwise too close to tell if one is within that margin. Signs are counted likewise. A percentage is null where the mean size is within the margin. Agreement between methods doesn't show that they're right.", "quantities": [{"quantity": "drift_lost", "methods_and_checks": ["Plane-wave PAW DFT in the DFT code gave the probabilities with which the face reflects each Bloch state at the Fermi level of a half-infinite crystal into each other one. Boltzmann's equation then gave what that costs a current along the face, with the crystal's own band velocities and one mean free path for all states. Nothing is fitted. Structures were relaxed in r²SCAN (with rVV10 under a sheet), in cells about 1 nm wide, but for steps and ordered layers. A learned potential first relaxed any defects and roughness, and annealed or melted any cover that was laid at random, which may have ordered. All methods share those structures. Faces and their endings were chosen by their geometry, and not by their energies. drift_lost is 0 for a face that keeps every electron's velocity along it, and 1 for a diffuse one, and it passes 1 where electrons are turned back. One minus it is the specularity that gives a thick film the same resistivity under Fuchs' boundary condition on this crystal's own Fermi surface. That isn't the one that the free-electron formula would fit, nor the share that keeps its wavevector. The added resistivity times the thickness is for one such face on a film that is much thicker than the mean free path, and doesn't depend on that path. Both are means over the current's directions in the face, unless one is named. A point defect's cross-section is the rise in drift_lost over the flat bare face's, times the area for each defect. The atoms are frozen. Left out are roughness on scales beyond the cell, any conduction by surface states or by a covering layer itself, collisions while an electron lingers at the face, and a thin film's own quantised bands. This method missed its lab check. The main method differed from 14 measured rises in resistivity of thin single-crystal films, of 6 elemental metals, by a factor of 1.8 on average (all too low), with a guessed roughness or cover and the other face diffuse. In the one magnet it was over fourfold too low. It differed from 12 measured effects of covering or roughening a face by a factor of 2.0 on average, and on differences between one metal's covers did hardly better than predicting none. Nearly all of those measurements are from one laboratory. No compound has a firm check. Earlier calculations of scattering at faces missed too. For adsorbates in eight small cells, a cutoff of 570 eV, a thicker slab and a denser self-consistent mesh each moved drift_lost by at most 1.5%, four times the summed k-points by at most 3% (but one bare face's by 7%), and a deeper and finer relaxation by at most 6%. Cells 1.5 times as wide moved it by at most 3% for four rough faces and by +13% for an oxidised one, and raised four lone adsorbates' cross-sections by 0 to 23%. A smearing of 0.2 eV can itself change a face's reflections. Quantum wave packets, in tight-binding models fitted to DFT, were run on wide unrelaxed films 4 to 10 nm thick, with a lifetime of 15 fs. Their rise over the bulk's resistivity was the following multiple of this model's for the same finite film: 1.07 to 1.4 for rough Cu(111) and Cu(100), 1.4 to 1.6 for rough Rh(111), 1.6 to 2.4 for rough Mo(100), 0.8 to 0.9 for flat Cu(111), 1.2 to 1.3 for flat Rh(111), and 1.6 to 1.9 for flat Mo(100). On flat Cu(100) they gave a rise of 2 to 4%, where this model gives under 0.5%."], "members": [{"member": "flat and bare", "r²SCAN": 0.442, "PBEsol": 0.434, "LAK": 0.46}, {"member": "one adsorbed C in the cell", "note": "It has one in each 80 Å². Its own record has a doubt.", "r²SCAN": 0.613, "PBEsol": 0.607, "LAK": 0.628}, {"member": "one adsorbed Cl in the cell", "note": "It has one in each 80 Å². Its own record has a doubt.", "r²SCAN": 0.667, "PBEsol": 0.665, "LAK": 0.691}, {"member": "one adsorbed F in the cell", "note": "It has one in each 80 Å². Its own record has a doubt.", "r²SCAN": 0.646, "PBEsol": 0.622, "LAK": 0.655}, {"member": "one adsorbed H in the cell", "note": "It has one in each 80 Å². Its own record has a doubt.", "r²SCAN": 0.54, "PBEsol": 0.526, "LAK": 0.548}, {"member": "one adsorbed N in the cell", "note": "It has one in each 80 Å². Its own record has a doubt.", "r²SCAN": 0.644, "PBEsol": 0.646, "LAK": 0.659}, {"member": "one adsorbed O in the cell", "note": "It has one in each 80 Å². Its own record has a doubt.", "r²SCAN": 0.677, "PBEsol": 0.65, "LAK": 0.705}], "agreement": {"margin": 0.02, "all methods": {"on_each_member's_sign": {"agree": 7, "disagree": 0}, "on_each_pair's_order": {"agree": 16, "disagree": 0, "too_close_to_tell": 5}}, "PBEsol against r²SCAN": {"on_each_member's_sign": {"agree": 7, "disagree": 0}, "on_each_pair's_order": {"agree": 16, "disagree": 0, "too_close_to_tell": 5}, "mean_difference": -0.0113, "mean_absolute_difference_as_percent_of_the_mean_size": 2.0, "mean_absolute_difference_in_changes_between_members_as_percent_of_their_mean_size": 14.0}, "LAK against r²SCAN": {"on_each_member's_sign": {"agree": 7, "disagree": 0}, "on_each_pair's_order": {"agree": 19, "disagree": 0, "too_close_to_tell": 2}, "mean_difference": 0.0167, "mean_absolute_difference_as_percent_of_the_mean_size": 2.8, "mean_absolute_difference_in_changes_between_members_as_percent_of_their_mean_size": 9.4}}}]}